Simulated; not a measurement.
{"formula": "FeSb2S4", "space_group": "Pnma", "property": "lattice thermal conductivity", "of": {"temperature_K": 300}, "method": {"name": "the phonons' Boltzmann equation with three-phonon, four-phonon and isotope scattering but none by spins, and wave-like tunnelling between branches, on forces from r²SCAN", "program": "The DFT code, phono3py 4.13 and FourPhonon 1.3, with our own scripts for the force constants", "known_error": "In our test of r²SCAN near 300 K on 7 crystals with such strongly damped phonons, it was typically a factor of 1.4 from the measured value, and mostly too low. None of those was a metal or a magnet, or held hydrogen."}, "notes": ["The conductivity is a mean over directions, for the perfect lattice as it is at 0 K, whether or not that survives to this temperature.", "The force constants were fitted to the forces in 26 randomly displaced supercells, with Born charges found by perturbation theory with PBEsol+U, on the crystal as relaxed in that, with a U of 3.5 eV on Fe.", "The strongest bonds set the cubic forces' share, which says little of a loosely held atom.", "The carriers' medians are weighted by the heat that each mode carries, and that of the free path needn't be the product of the other two. These medians follow whichever modes still carry the heat, so more scattering can raise them.", "The carriers' speed along a direction is only its part that way, and the figures that name no direction are of the mean.", "Branches are counted from the lowest at each wavevector.", "The phonons' mesh has 195 wavevectors, and a listed mode's share of the heat is that of all its equivalent wavevectors together. The modes nearest Γ also stand for the longer waves that the mesh misses, so their shares, and those of the lowest frequencies, depend on the mesh.", "Tunnelling between branches is in the conductivity, and is left out of the shares of the heat and of the medians.", "An element's sites are numbered in the order in which the structure lists them.", "The heat capacity and the diffusivity too are the vibrations' alone.", "Wavevectors q are in the reciprocal axes of the conventional cell.", "The values leave out spin–orbit coupling.", "The remaining notes are on the crystal's structure and ground state.", "r²SCAN can choose the wrong magnetic order, or give one to a crystal that really has none."], "caution": "Some of these results are doubtful; see the notes after them.", "values": {"conductivity_W_per_m_K": 1.3, "conductivity_by_axis_W_per_m_K": {"a": 0.94, "b": 2.2, "c": 0.73}, "isotopically_pure_conductivity_W_per_m_K": 1.3, "conductivity_in_100_nm_grains_W_per_m_K": 1.0, "conductivity_by_axis_within_one_100_nm_grain_W_per_m_K": {"a": 0.67, "b": 2.0, "c": 0.5}, "frequency_below_which_heat_is_carried_in_100_nm_grains_cm-1": {"50%": 44, "90%": 105}, "percent_of_heat_by_the_lowest_three_branches_in_100_nm_grains": 47, "lattice_thermal_diffusivity_mm2_per_s": 0.75, "isochoric_heat_capacity_MJ_per_m3_K": 1.73, "heat_carriers": {"median_free_path_nm": 16, "median_speed_km_per_s": 1.8, "median_lifetime_ps": 9.9, "percent_of_heat_capacity_that_carries_half_the_heat": 0.92}, "heat_carriers_along_the_best_direction": {"median_speed_km_per_s": 1.5, "median_lifetime_ps": 5.4, "percent_of_heat_capacity_that_carries_half_the_heat": 1.7}, "heat_carriers_along_the_worst_direction": {"median_speed_km_per_s": 1.4, "median_lifetime_ps": 28, "percent_of_heat_capacity_that_carries_half_the_heat": 0.07}, "frequency_below_which_heat_is_carried_cm-1": {"50%": 35, "90%": 94}, "percent_of_heat_by_frequency_cm-1": {"0 to 20": 25, "20 to 40": 32, "40 to 60": 16, "60 to 80": 10, "80 to 100": 8, "100 to 120": 2, "120 to 140": 1, "140 to 160": 1, "over 160": 4}, "percent_of_heat_by_branch": {"1": 27, "2": 15, "3": 16, "4": 3, "5": 5, "6": 2, "7 to 84": 32}, "modes_that_carry_the_most_heat": [{"branch": 3, "at": "q = (1/5, 0, 0)", "equivalent_wavevectors": 2, "frequency_cm-1": 19, "speed_km_per_s": 3.2, "lifetime_ps": 50, "percent_of_heat": 4.5}, {"branch": 1, "at": "q = (1/5, 0, 1/3)", "equivalent_wavevectors": 4, "frequency_cm-1": 17, "speed_km_per_s": 1.6, "lifetime_ps": 57, "percent_of_heat": 3.4}, {"branch": 1, "at": "q = (0, 0, 1/3)", "equivalent_wavevectors": 2, "frequency_cm-1": 16, "speed_km_per_s": 1.9, "lifetime_ps": 55, "percent_of_heat": 2.9}, {"branch": 3, "at": "q = (0, 0, 1/3)", "equivalent_wavevectors": 2, "frequency_cm-1": 21, "speed_km_per_s": 2.3, "lifetime_ps": 38, "percent_of_heat": 2.9}, {"branch": 1, "at": "q = (1/5, 1/13, 1/3)", "equivalent_wavevectors": 8, "frequency_cm-1": 23, "speed_km_per_s": 1.9, "lifetime_ps": 20, "percent_of_heat": 2.7}, {"branch": 3, "at": "q = (0, 1/13, 0)", "equivalent_wavevectors": 2, "frequency_cm-1": 30, "speed_km_per_s": 3.9, "lifetime_ps": 14, "percent_of_heat": 2.5}, {"branch": 1, "at": "q = (1/5, 0, 0)", "equivalent_wavevectors": 2, "frequency_cm-1": 11, "speed_km_per_s": 1.9, "lifetime_ps": 81, "percent_of_heat": 2.5}, {"branch": 1, "at": "q = (0, 1/13, 1/3)", "equivalent_wavevectors": 4, "frequency_cm-1": 20, "speed_km_per_s": 1.9, "lifetime_ps": 29, "percent_of_heat": 2.3}], "heat_capacity_weighted_anharmonic_linewidth_percent_of_frequency": 4.6, "cubic_forces_at_classical_thermal_displacements_percent_of_harmonic": 19, "four_phonon_percent_of_heat_carrying_phonons_scattering": 10, "tunnelling_percent_of_conductivity": 17}, "structure": {"cell": {"a": 11.589, "b": 3.753, "c": 14.387}, "sites": [["Fe", "4c", 0.1818, 0.25, 0.1656], ["Sb", "4c", 0.0386, 0.25, 0.6183], ["Sb", "4c", 0.3576, 0.25, 0.4392], ["S", "4c", 0.0737, 0.25, 0.3077], ["S", "4c", 0.201, 0.25, 0.7257], ["S", "4c", 0.2711, 0.25, 0.0081], ["S", "4c", 0.4506, 0.25, 0.5951]], "relaxed_in": "r²SCAN", "starting_structure": "a measured one from the Crystallography Open Database"}, "ground_state": {"method": "r²SCAN", "program": "dft", "energy_above_hull_meV_per_atom": 37, "magnetic_order": "antiferromagnetic"}, "notes_on_the_results": {"notes": ["The forces are those of the antiferromagnetic state that was calculated, at 0 K. Its spins then have less symmetry than the crystal, so the fit averages the force constants over their domains, and misses the harmonic forces by 0.6%. Heat that the spins carry is left out, and so is their scattering of phonons. That scattering would lower the lattice's part, above all where the spins are disordered. In our test at 300 K, MnF₂, MnO and MnTe, and NiO and Fe₂O₃ with a U, came out at 0.7 to 1.4 times their measured conductivities, but Cr₂O₃ at 3.4 times.", "The conductivity would be 10% higher without four-phonon scattering, and unchanged in the relaxation-time approximation.", "Our own correction for the longest sound waves, which phono3py's mesh samples poorly, gives 12% of the conductivity.", "The grains' walls are taken to scatter every phonon. The conductivity in grains includes 0.22 W/(m K) of tunnelling, which was calculated again with the walls' scattering added to the modes' widths. The values by axis within one grain include tunnelling.", "Tunnelling isn't calculated again for the mean values without four-phonon scattering and with one isotope of each element, but is held at 0.22 W/(m K).", "By the fitted force constants, the lowest optical mode at Γ is 38 cm⁻¹, with 61% of its kinetic energy on Sb (55% on Sb1), 24% on S and 14% on Fe; and the lowest mode of the waves that double the cell, at q = (0, 0, 1/2), is 22 cm⁻¹, moving the atoms mostly along a, with 60% of its kinetic energy on Sb (33% on Sb1 and 27% on Sb2), 28% on S and 12% on Fe. Under 40 cm⁻¹ the fit can be off by tens of cm⁻¹, and can hide a weak instability. A mode can be low because its atoms are heavy, so these shares needn't show which atom is held most loosely.", "At 300 K its phonons are strongly damped. Heat then also shifts their frequencies, which is left out, and can change the value by a third or more.", "The fitted force constants give no imaginary phonon.", "Its harmonic spectrum, by frozen waves, leaves it unsettled whether any mode is imaginary.", "The remaining notes are on the crystal's structure and ground state.", "Without a U, the gap in r²SCAN of a compound with moments on an open d shell can be several times too narrow."]}, "run_times": {"this_property": ["Drawing of randomly displaced supercells: 5 s on 4 vCPUs (AMD EPYC).", "r²SCAN single point, 28 runs (spin-polarised): from 1.9 min (224 atoms, 1 k-point) to 12 min (168 atoms, 2×2×2 k-mesh) on 16 vCPUs, summing to 2.9 h.", "r²SCAN single point, 2 runs (280 atoms, 2×2×2 k-mesh, spin-polarised): 11 to 15 min each on 32 vCPUs (AMD EPYC).", "PBEsol+U single point, 3 runs (56 atoms, spin-polarised): from 21 s (12 k-points) to 52 s (45 k-points) on 16 vCPUs (AMD EPYC), summing to 98 s.", "PBEsol+U search for the lowest filling of the orbitals (56 atoms, 4 k-points, spin-polarised, light settings): 1.9 min on 16 vCPUs (AMD EPYC).", "PBEsol+U relaxation (56 atoms, 12 k-points, spin-polarised, 10 steps): 85 s on 16 vCPUs (AMD EPYC).", "PBEsol+U single point with band energies, 3 runs (56 atoms, 45 k-points, spin-polarised): from 51 s (bands at 14 k-points) to 2.6 min (bands at 70 k-points) on 16 vCPUs (AMD EPYC), summing to 5.2 min.", "PBEsol+U DFPT permittivity and Born charges with their ground state (56 atoms, 24 k-points, spin-polarised): 5.8 h on 32 vCPUs (Intel Xeon).", "phono3py and FourPhonon, phonon Boltzmann transport with three-phonon scattering and randomly sampled four-phonon processes, after a fit of force constants to given forces (28 atoms, 195 three-phonon q-points): 6.5 min on 16 vCPUs (AMD EPYC).", "Together these used 249 vCPU-hours."]}}